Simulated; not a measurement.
{"formula": "VCr", "space_group": "Pm-3m", "property": "orbital make-up of the electronic states", "method": {"name": "r²SCAN, with Löwdin's projections of the states", "program": "our DFT code", "known_error": "In our tests on 61 crystals, our DFT code and VASP agreed within 0.05 eV on a centre and 1 point on a share nine times in ten, but another choice of orbitals often changes a share by 10 to 60% of itself, and typically moves a centre by 0.1 eV, or by 0.3 for an early metal's d and 0.7 for a metal's p."}, "notes": ["Our DFT code projects the states on free atoms' orbitals, made orthogonal by Löwdin's method, and our own script averages over energy, so counts and shares are approximate.", "A shell's centre is the mean energy of the middle 80% of its filled states, over all its element's atoms, and its marks are the means around their 10% and 90% points. Its count includes its share of the bonds, so a formally empty shell has one too.", "Energies are from the Fermi level, and states are counted down to −17 eV. A shell may have gaps between its marks, so its centre is a mean and needn't be a level. Weight in a distant band can pull a mark far out, and the centre too.", "Densities of states are of both spins, and are converged to about 5%, except beside narrow peaks and in dips. Those at the Fermi level are averaged over about 0.1 eV, so beside a steep edge they take in its tail.", "The rest of the states lies in shells that aren't named, such as most elements' outer s, or in no orbital, as between the atoms. Most metals' empty p shells aren't projected on, so their neighbours' counts and shares take in part of that weight.", "The remaining notes are on the crystal's structure and ground state.", "r²SCAN puts the magnetic metals Cr, Fe and Co too low in energy beside many of their compounds, so one that has been made can seem unstable, most of all where that element is among its competing phases.", "r²SCAN can give a metal moments that are too large, or that the real one lacks, and can choose the wrong order."], "structure": {"cell": {"a": 2.943}, "sites": [["V", "1a", 0, 0, 0], ["Cr", "1b", 0.5, 0.5, 0.5]], "relaxed_in": "r²SCAN", "starting_structure": "a calculated one from the Open Quantum Materials Database"}, "values": {"filled_shells": {"V 3d": {"electrons_per_atom": 3.9, "centre_eV": -1.56, "lower_mark_eV": -3.1, "upper_mark_eV": -0.3}, "Cr 3d": {"electrons_per_atom": 5.2, "centre_eV": -1.59, "lower_mark_eV": -3.1, "upper_mark_eV": -0.4}}, "states_at_the_fermi_level_per_eV_per_atom": 0.96, "mean_states_per_eV_per_atom_in_ranges_from_the_fermi_level": {"−1.5 to 0 eV": 1.7, "−0.3 to 0 eV": 1.42, "0 to 0.3 eV": 0.79, "0 to 1.5 eV": 0.44}, "shares_at_the_fermi_level_percent": {"V 3d": 49, "Cr 3d": 35, "the rest": 16}, "states_at_the_fermi_level_per_eV_per_atom_of_its_element": {"V 3d": 0.94, "Cr 3d": 0.68}}, "ground_state": {"method": "r²SCAN", "program": "our DFT code", "energy_above_hull_meV_per_atom": 29, "magnetic_order": "ferrimagnetic"}, "notes_on_the_results": {"notes": ["Within 1.5 eV of the Fermi level the density of states, per eV and atom and averaged over about 0.1 eV, is highest (2.14) at −0.90 eV. It stays above half of that from −2.03 to −0.03 eV, which reaches beyond those 1.5 eV. Within 1.5 eV of the Fermi level it is lowest (0.25) at +1.25 eV."]}, "run_times": {"this_property": ["Our DFT code, r²SCAN single point with density of states (2 atoms, 12×12×12 k-mesh, 22×22×22 k-mesh for the density of states, spin-polarised): 17 s on 4 vCPUs (Intel Xeon)."]}}